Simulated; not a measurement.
{"formula": "La4Si2O7S3", "space_group": "I4_1/amd", "property": "spin–orbit splittings at the band edges", "method": {"name": "r²SCAN with spin–orbit coupling", "program": "dft", "known_error": "In our tests on 11 semiconductors with no atom heavier than tellurium, r²SCAN's split-off energies were typically 5% under the measured ones (in Carrier and Wei, arXiv:cond-mat/0403409), while its gaps are usually too narrow, and its spin splittings have had only one test against measurement (Sakano et al., arXiv:1205.3005)."}, "notes": ["The bands, and so the gap, were made self-consistent with spin–orbit coupling, with no atom moved.", "The crystal has an inversion, which with time reversal keeps every level twofold, so no band's spins are split.", "Coordinates of k are in the reciprocal axes of the conventional cell.", "The remaining notes are on the crystal's structure and ground state.", "The gap in r²SCAN is typically 20 to 30% too narrow, by our tests."], "structure": {"origin_choice": 2, "cell": {"a": 12.159, "c": 14.443}, "sites": [["La", "16g", 0.1709, 0.4209, 0.875], ["La", "16h", 0, 0.0124, 0.3424], ["Si", "16h", 0, 0.1266, 0.0977], ["O", "8e", 0, 0.25, 0.1435], ["O", "16h", 0, 0.0264, 0.1742], ["O", "32i", 0.1164, 0.11, 0.044], ["S", "4a", 0, 0.75, 0.125], ["S", "4b", 0, 0.25, 0.375], ["S", "16f", 0.3506, 0, 0]], "relaxed_in": "r²SCAN", "starting_structure": "a measured one from the Crystallography Open Database"}, "values": {"r²SCAN_gap_without_the_coupling_eV": 2.98, "r²SCAN_gap_with_the_coupling_eV": 2.99, "valence_top_at": "near k = (0, 0, 0.5)", "conduction_bottom_at": "near k = (0.17, 0.17, 0)", "valence_spin_splitting_meV": 0, "valence_spin_splitting_coefficient_α_eV_Å": 0, "conduction_spin_splitting_meV": 0, "conduction_spin_splitting_coefficient_α_eV_Å": 0}, "ground_state": {"method": "r²SCAN", "program": "dft", "energy_above_hull_meV_per_atom": 0, "magnetic_order": "none"}, "notes_on_the_results": {"notes": ["Without the coupling, neither edge is a threefold level that lies clear of the other bands, so no split-off energy is given."]}, "run_times": {"this_property": ["r²SCAN+SOC single point with band energies (64 atoms, 2×2×2 k-mesh, with a search for the band edges over many further k-points): 1.7 min on 16 vCPUs (AMD EPYC)."]}}